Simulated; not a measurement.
{"formula": "Nb3Cr8Al", "space_group": "P3m1", "property": "magnetic ground state among collinear orders", "method": {"name": "r²SCAN", "program": "dft", "known_error": "On metals of V to Ni other than oxides and halides in our tests, it told rightly whether a magnet has a net moment or is an antiferromagnet in 82 of 96, made strong magnets' net moments 14% too large on average, and gave moments to 13 of 22 that have no magnetic order. Its competing phases and elements may have used any of our builds. Put on one zero, their energies agreed within 0.13 meV per atom in nine of ten, but about one magnetic run in fifty ended in another state."}, "notes": ["The moments are spins alone, and a site's is that within a sphere whose radius is about 0.4 of its atom's shortest bond.", "A label such as Cr1 counts that element's sites, in the structure's order.", "Moments that are too large can reverse the polarisation's sign, as they do in iron.", "r²SCAN puts the magnetic metals Cr, Fe and Co too low in energy beside many of their compounds, so one that has been made can seem unstable, most of all where that element is among its competing phases.", "In our tests r²SCAN made most magnetic metals' net moments too large, a few by over half. A weak moment can be several times too large, and even a large one may not be real."], "caution": "Some of these results are doubtful; see the notes after them.", "structure": {"cell": {"a": 4.846, "c": 7.955}, "sites": [["Nb", "1a", 0, 0, 0], ["Nb", "1a", 0, 0, 0.3828], ["Nb", "1b", "1/3", "2/3", 0.507], ["Cr", "1c", "2/3", "1/3", 0.4439], ["Cr", "1c", "2/3", "1/3", 0.9449], ["Cr", "3d", 0.4961, 0.5039, 0.1911], ["Cr", "3d", 0.8352, 0.1648, 0.6952], ["Al", "1b", "1/3", "2/3", 0.8792]], "relaxed_in": "r²SCAN", "starting_structure": "a calculated one from the Materials Project"}, "values": {"magnetic_order": "ferromagnetic", "kind_of_order_is_decided_in_this_method": false, "net_moment_μB_per_formula_unit": 0.08, "magnetisation_T": 0.006, "site_moments_μB": {"Cr1": 0.15, "Cr2": -0.07}, "spin_polarisation_at_fermi_level_percent": -4, "list_of_orders": [{"order": "parallel spins on Cr1 with Cr2 opposed", "energy_meV_per_magnetic_atom": 0}, {"order": "no moments", "energy_meV_per_magnetic_atom": 0.4}]}, "ground_state": {"method": "r²SCAN", "program": "dft", "energy_above_hull_meV_per_atom": 218}, "notes_on_the_results": {"notes": ["By their coarse meshes of k-points, the list's energies can be several meV off.", "The polarisation is averaged over about 0.1 eV, and is negative since it favours the minority spin.", "Another structure of this formula, one from the Materials Project in space group R3m, lies 23 meV per atom below the crystal.", "The magnetic order is undecided, since the lowest states are too close to rank with confidence. The values are for one of them. DFT often gives a metal weak moments that the real one lacks, so this one's may not be real.", "This is the lowest state found from 22 collinear starts. The list's distances and energies, per magnetic atom, are from rougher runs with fewer k-points, on the structure relaxed from parallel spins. With the full k-points, and relaxed only where that promised a gain, the best other state lies 0.2 meV per magnetic atom higher. The atoms that count as magnetic here are 1/8 of the Cr."]}}